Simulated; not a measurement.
{"formula": "TiTa3Cr8", "space_group": "P3m1", "property": "orbital make-up of the electronic states", "method": {"name": "r²SCAN, with Löwdin's projections of the states", "program": "our DFT code", "known_error": "In our tests on 61 crystals, our DFT code and VASP agreed within 0.05 eV on a centre and 1 point on a share nine times in ten, but another choice of orbitals often changes a share by 10 to 60% of itself, and typically moves a centre by 0.1 eV, or by 0.3 for an early metal's d and 0.7 for a metal's p."}, "notes": ["Our DFT code projects the states on free atoms' orbitals, made orthogonal by Löwdin's method, and our own script averages over energy, so counts and shares are approximate.", "A shell's centre is the mean energy of the middle 80% of its filled states, over all its element's atoms, and its marks are the means around their 10% and 90% points. Its count includes its share of the bonds, so a formally empty shell has one too.", "Energies are from the Fermi level, and states are counted down to −17 eV. A shell may have gaps between its marks, so its centre is a mean and needn't be a level. Weight in a distant band can pull a mark far out, and the centre too.", "Densities of states are of both spins, and are converged to about 5%, except beside narrow peaks and in dips. Those at the Fermi level are averaged over about 0.1 eV, so beside a steep edge they take in its tail.", "The rest of the states lies in shells that aren't named, such as most elements' outer s, or in no orbital, as between the atoms. Most metals' empty p shells aren't projected on, so their neighbours' counts and shares take in part of that weight.", "These states are calculated without spin–orbit coupling, which would split Ta 5d.", "The remaining notes are on the crystal's structure and ground state.", "r²SCAN puts the magnetic metals Cr, Fe and Co too low in energy beside many of their compounds, so one that has been made can seem unstable, most of all where that element is among its competing phases."], "caution": "The crystal's structure or ground state is in some doubt; see the notes after the results.", "structure": {"cell": {"a": 4.855, "c": 7.976}, "sites": [["Ti", "1a", 0, 0, 0], ["Ta", "1a", 0, 0, 0.3776], ["Ta", "1b", "1/3", "2/3", 0.4995], ["Ta", "1b", "1/3", "2/3", 0.8803], ["Cr", "1c", "2/3", "1/3", 0.4392], ["Cr", "1c", "2/3", "1/3", 0.939], ["Cr", "3d", 0.4972, 0.5028, 0.1884], ["Cr", "3d", 0.8366, 0.1634, 0.6901]], "relaxed_in": "r²SCAN", "starting_structure": "a calculated one from the Alexandria database"}, "values": {"filled_shells": {"Ti 3d": {"electrons_per_atom": 2.8, "centre_eV": -1.78, "lower_mark_eV": -3.9, "upper_mark_eV": -0.7}, "Ta 5d": {"electrons_per_atom": 3.9, "centre_eV": -2.38, "lower_mark_eV": -4.2, "upper_mark_eV": -1.0}, "Cr 3d": {"electrons_per_atom": 5.2, "centre_eV": -2.06, "lower_mark_eV": -3.9, "upper_mark_eV": -0.7}}, "states_at_the_fermi_level_per_eV_per_atom": 0.66, "mean_states_per_eV_per_atom_in_ranges_from_the_fermi_level": {"−1.5 to 0 eV": 1.02, "−0.3 to 0 eV": 0.59, "0 to 0.3 eV": 0.83, "0 to 1.5 eV": 1.22}, "shares_at_the_fermi_level_percent": {"Cr 3d": 73, "Ta 5d": 13, "Ti 3d": 5, "the rest": 9}, "states_at_the_fermi_level_per_eV_per_atom_of_its_element": {"Ti 3d": 0.42, "Ta 5d": 0.34, "Cr 3d": 0.72}}, "ground_state": {"method": "r²SCAN", "program": "our DFT code", "energy_above_hull_meV_per_atom": 71, "magnetic_order": "none"}, "notes_on_the_results": {"notes": ["Within 1.5 eV of the Fermi level the density of states, per eV and atom and averaged over about 0.1 eV, is highest (2.19) at the lower end of that range. Within 1.5 eV of the Fermi level it is lowest (0.56) at −0.10 eV.", "The remaining notes are on the crystal's structure and ground state.", "Another structure of this formula, one built by analogy with a form of TiTa₃Fe₈, in space group R3m, lies 16 meV per atom below the crystal."]}, "run_times": {"this_property": ["Our DFT code, r²SCAN single point with density of states (12 atoms, 405 k-points, 2,304-point k-mesh for the density of states): 46 s on 16 vCPUs (Intel Xeon)."]}}